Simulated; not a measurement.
{"formula": "SrGaGeH", "space_group": "P3m1", "property": "lattice thermal conductivity", "of": {"temperature_K": 600}, "method": {"name": "the phonons' Boltzmann equation with three-phonon, four-phonon and isotope scattering, and wave-like tunnelling between branches, on forces from r²SCAN", "program": "The DFT code, and phono3py 4.13, with our own scripts for the force constants, the four-phonon rates and the isotopes' scattering", "known_error": "In our test of r²SCAN near 300 K on 44 crystals that are bonded in three dimensions, it lay typically 13% above single crystals' measured values and 50% above polycrystals', and one in ten was off by a factor of 2. None of those was a metal or a magnet, or held hydrogen. Our first tests had four-phonon rates from the quartic constants alone. With this record's method, on r²SCAN's or r²SCAN+rVV10's forces from the DFT code, 68 crystals' conductivities near 300 K lay a median of 12% above their measured values, and missed them by a factor of 1.3 on average. Most of those have no molecular ion."}, "notes": ["The crystal is taken as perfectly ordered, and any mixing of its elements on one kind of site, as in a solid solution, would usually lower the conductivity, and greatly if their masses differ widely.", "The conductivity is a mean over directions, for the perfect lattice as it is at 0 K, whether or not that survives to this temperature.", "The force constants were fitted to the forces in 150 randomly displaced supercells, with Born charges found by perturbation theory with r²SCAN.", "The strongest bonds set the cubic forces' share, which says little of a loosely held atom.", "The carriers' medians are weighted by the heat that each mode carries, and that of the free path needn't be the product of the other two. These medians follow whichever modes still carry the heat, so more scattering can raise them.", "Branches are counted from the lowest at each wavevector.", "The phonons' mesh has 3,757 wavevectors, and a listed mode's share of the heat is that of all its equivalent wavevectors together. The modes nearest Γ also stand for the longer waves that the mesh misses, so their shares, and those of the lowest frequencies, depend on the mesh. The four-phonon rates are sampled at random, so the lifetime and share of a mode that is scattered mostly that way can be far off.", "Tunnelling between branches is in the conductivity, and is left out of the shares of the heat and of the medians.", "Hydrogen's zero-point motion is large, and its effect on the force constants is left out. In our test, r²SCAN gave LiH 1.5 times its measured conductivity, and NaH 3 times a pressed pellet's.", "Wavevectors q are in the reciprocal axes of the conventional cell."], "structure": {"cell": {"a": 4.212, "c": 4.993}, "sites": [["Sr", "1a", 0, 0, 0], ["Ga", "1b", "1/3", "2/3", 0.4447], ["Ge", "1c", "2/3", "1/3", 0.562], ["H", "1b", "1/3", "2/3", 0.0981]], "relaxed_in": "r²SCAN", "starting_structure": "a calculated one from the Materials Project"}, "values": {"conductivity_W_per_m_K": 3.8, "conductivity_by_axis_W_per_m_K": {"a": 4.4, "b": 4.4, "c": 2.7}, "isotopically_pure_conductivity_W_per_m_K": 3.8, "conductivity_in_100_nm_grains_W_per_m_K": 3.2, "conductivity_by_axis_within_one_100_nm_grain_W_per_m_K": {"a": 3.7, "b": 3.7, "c": 2.2}, "frequency_below_which_heat_is_carried_in_100_nm_grains_cm-1": {"50%": 77, "90%": 137}, "percent_of_heat_by_the_lowest_three_branches_in_100_nm_grains": 77, "lattice_thermal_diffusivity_mm2_per_s": 2.0, "isochoric_heat_capacity_MJ_per_m3_K": 1.95, "heat_carriers": {"median_free_path_nm": null, "median_speed_km_per_s": 2.3, "median_lifetime_ps": null, "percent_of_heat_capacity_that_carries_half_the_heat": null}, "frequency_below_which_heat_is_carried_cm-1": {"50%": 72, "90%": 132}, "percent_of_heat_by_frequency_cm-1": {"0 to 20": 7, "20 to 40": 14, "40 to 60": 16, "60 to 80": 24, "80 to 100": 18, "100 to 120": 8, "120 to 140": 5, "140 to 160": 2, "160 to 180": 1, "180 to 200": 2, "over 200": 3}, "percent_of_heat_by_branch": {"1": 22, "2": 29, "3": 29, "4": 5, "5": 4, "6": 5, "7 to 12": 6}, "modes_that_carry_the_most_heat": [{"branch": 3, "at": "q = (1/17, 0, 0)", "equivalent_wavevectors": 6, "frequency_cm-1": 28, "speed_km_per_s": 5.3, "lifetime_ps": null, "percent_of_heat": null}, {"branch": 2, "at": "q = (1/17, 0, 0)", "equivalent_wavevectors": 6, "frequency_cm-1": 17, "speed_km_per_s": 3.3, "lifetime_ps": null, "percent_of_heat": null}, {"branch": 3, "at": "q = (1/17, 0, 1/13)", "equivalent_wavevectors": 6, "frequency_cm-1": 32, "speed_km_per_s": 4.3, "lifetime_ps": null, "percent_of_heat": null}, {"branch": 2, "at": "q = (0, 1/17, 1/13)", "equivalent_wavevectors": 6, "frequency_cm-1": 18, "speed_km_per_s": 2.4, "lifetime_ps": null, "percent_of_heat": null}, {"branch": 1, "at": "q = (0, 1/17, 1/13)", "equivalent_wavevectors": 6, "frequency_cm-1": 18, "speed_km_per_s": 2.4, "lifetime_ps": null, "percent_of_heat": null}, {"branch": 3, "at": "q = (0, 0, 1/13)", "equivalent_wavevectors": 2, "frequency_cm-1": 19, "speed_km_per_s": 3.7, "lifetime_ps": null, "percent_of_heat": null}, {"branch": 3, "at": "q = (1/17, 1/17, 1/13)", "equivalent_wavevectors": 12, "frequency_cm-1": 53, "speed_km_per_s": 4.9, "lifetime_ps": null, "percent_of_heat": null}, {"branch": 2, "at": "q = (1/17, 1/17, 1/13)", "equivalent_wavevectors": 12, "frequency_cm-1": 32, "speed_km_per_s": 3.5, "lifetime_ps": null, "percent_of_heat": null}], "heat_capacity_weighted_anharmonic_linewidth_percent_of_frequency": 3.9, "that_linewidth_without_four_phonon_scattering_percent": 1.4, "cubic_forces_at_classical_thermal_displacements_percent_of_harmonic": 28, "four_phonon_percent_of_heat_carrying_phonons_scattering": 19, "tunnelling_percent_of_conductivity": 3}, "ground_state": {"method": "r²SCAN", "program": "dft", "energy_above_hull_meV_per_atom": 0, "magnetic_order": "none"}, "notes_on_the_results": {"notes": ["The isotopes' scattering is by Tamura's formula, with each atom's density of modes from our own sum over 83,333 wavevectors, in place of phono3py's widths.", "The four-phonon rates are our own sum of the golden rule. Beside the quartic constants, their amplitude has the cubic ones in second order, which cancel much of the quartic term where stiff bonds swing. Here four-phonon scattering still gives much of the mean linewidth. Small errors in the fitted constants can spoil that cancellation, so the linewidth may be too high, and the conductivity too low.", "Resonances, which the three-phonon rates already count, are subtracted from the four-phonon ones, and a rate that then falls below zero is set to zero.", "In a piezoelectric crystal single modes' lifetimes are sensitive to the dynamical quadrupoles, which are left out. So the listed modes have no lifetimes or shares of the heat, and only the speed is given for the carriers.", "The conductivity would be 33% higher without four-phonon scattering, and 2% lower in the relaxation-time approximation.", "Our own correction for the longest sound waves, which phono3py's mesh samples poorly, gives 5% of the conductivity.", "The grains' walls are taken to scatter every phonon. The conductivity in grains includes 0.13 W/(m K) of tunnelling, which was calculated again with the walls' scattering added to the modes' widths. The values by axis within one grain include tunnelling.", "Tunnelling isn't calculated again for the mean values without four-phonon scattering and with one isotope of each element, but is held at 0.12 W/(m K).", "By the fitted force constants, the lowest optical mode at Γ is 116 cm⁻¹, moving the atoms mostly perpendicular to c, with 62% of its kinetic energy on Sr, 20% on Ge and 19% on Ga; and the lowest mode of the waves that double the cell, at L, is 69 cm⁻¹, moving the atoms mostly perpendicular to c, with 38% of its kinetic energy on Sr, 31% on Ga and 30% on Ge. A mode can be low because its atoms are heavy, so these shares needn't show which atom is held most loosely.", "A separate calculation of its harmonic spectrum, by frozen waves, found no imaginary mode at its own wavevectors.", "The remaining notes are on the crystal's structure and ground state.", "At its size, the gap in r²SCAN is typically 20 to 40% too narrow, by our tests, and can be under half the real one."]}, "run_times": {"this_property": ["Drawing of randomly displaced supercells: 1 s on 4 vCPUs (Intel Xeon).", "r²SCAN single point, 148 runs: from 8 s (16 atoms, 18 k-points) to 35 s (32 atoms, 2×2×2 k-mesh) on 4 vCPUs, summing to 39 min.", "r²SCAN single point, 6 runs (32 atoms): from 11 s (18 k-points) to 25 s (36 k-points) on 16 vCPUs (AMD EPYC), summing to 1.7 min.", "r²SCAN DFPT permittivity and Born charges with their ground state (4 atoms, 448 k-points, 1,089-point k-mesh for the density and further k-points of its own for the field's response): 2.4 min on 4 vCPUs (AMD EPYC).", "phono3py and our own script, phonon Boltzmann transport with three-phonon scattering and randomly sampled four-phonon processes, after a fit of force constants to given forces (4 atoms, 3,757 three-phonon q-points): 11 min on 16 vCPUs (AMD EPYC).", "Together these used 6.2 vCPU-hours."]}}